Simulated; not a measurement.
{"formula": "GaTeCl", "space_group": "Pnnm", "property": "point defect", "of": {"defect": "Mg on Ga's site"}, "method": {"name": "HSE06 supercell at one k-point, with the atoms held where r²SCAN+rVV10 left them after a search in PBEsol, and corrected for its size", "program": "VASP 6.6.1, with our DFT code for the band gap and the permittivities, and pydefect 0.10.1 for the correction", "known_error": "Only two deep acceptors' levels were checked, which were 0.06 and 0.13 eV deeper than measured; it binds localised holes less deeply than our study in r²SCAN, by up to 2 eV in the widest gaps."}, "notes": ["Charges from +1 to −1 were calculated, in a supercell of 48 atoms whose images lie 10.0 Å apart. There, at one mean-value k-point, away from Γ, VASP relaxed nine defect structures with PBEsol, and then, with r²SCAN+rVV10, the best at each charge that the defect held. A relaxation stops, often at its first step in the second functional, once it is predicted to gain under 4 meV more in the first or 8 meV in the second, and that gain is counted. One that runs out of steps may have up to 50 meV left. The size correction (after Kumagai and Oba) uses a static permittivity of 5.5 to 11.6 by axis.", "Only the nearest neighbours are listed, so longer bonds may be left out.", "The remaining notes are on the crystal's structure and ground state.", "The gap in r²SCAN+rVV10 is typically 20 to 30% too narrow, by our tests.", "With spin–orbit coupling a gap in r²SCAN+rVV10 is usually too narrow, so it needn't be nearer the real one than the gap without."], "caution": "Some of these results are doubtful; see the notes after them.", "structure": {"cell": {"a": 5.847, "b": 14.401, "c": 4.086}, "sites": [["Ga", "4g", 0.0168, 0.1875, 0], ["Te", "4g", 0.2417, 0.3455, 0], ["Cl", "4g", 0.2622, 0.0727, 0]], "relaxed_in": "r²SCAN+rVV10", "starting_structure": "a measured one from the Crystallography Open Database"}, "values": {"host_band_gap_eV": 3.03, "stable_charges": [0, -1], "further_charges_may_be_stable": true, "transition_levels": [{"charges": "0/-1", "above_valence_band_eV": 0.64, "below_conduction_band_eV": 2.39}]}, "ground_state": {"method": "r²SCAN+rVV10", "program": "our DFT code", "energy_above_hull_meV_per_atom": 0, "magnetic_order": "none"}, "notes_on_the_results": {"notes": ["VASP then ran HSE06 on two of the defect's structures and on the perfect cell, with the atoms held. Those are the states that were stable in r²SCAN or might become so, and the hybrid hasn't tested any other charge. The valence-band top is the perfect cell's highest level, moved by r²SCAN's step from its k-point to the true top, and the gap of 3.0 eV is HSE06's by our DFT code. These values leave out spin–orbit coupling, which narrows the ground state's gap by 0.16 eV.", "As the Fermi level rises through the gap, the defect's charge goes from 0 to −1. (0/−1) lies 0.64 eV above the valence-band top and 2.39 eV below the conduction-band bottom. No positive state was found to be stable in the gap (but no starting structure put a second hole into the first one's distortion).", "Counting from the valence-band top, the study from r²SCAN+rVV10's energies, in the same gap, has (0/−1) at 0.94 eV. That study's energy at a charge of 0 isn't plain r²SCAN's, whose self-interaction tends to spread a carrier. The trapped hole's energy is taken from its orbital, as calculated in the same structure without that carrier.", "At a charge of −1, it has 1 Cl at 2.24 Å and 3 Te at 2.79 Å, where Ga had 1 Cl at 2.19 Å and 3 Te at 2.64 Å. At a charge of 0, with one unpaired electron and 73% of the atoms' spin on one Te, it has 2 Cl at 2.26 to 2.49 Å and 2 Te at 2.75 Å, where Ga had 1 Cl at 2.19 Å and 3 Te at 2.64 Å (of which 1 Te is now 3.68 Å away), and lies 1.5 Å off the site.", "With self-interaction taken out, the study in r²SCAN traps a hole 0.94 eV from the valence-band top, at a charge of 0. Methods can differ by half an eV or more on such a carrier, even on one structure.", "HSE06 often makes so wide a gap too narrow, by a few tenths of an eV or, in the widest, by over 2 eV, so levels may lie further from one edge or both than is given, and one just inside the true gap may be missed.", "The remaining notes are on the crystal's structure and ground state.", "Learned potentials relaxed some other structures of this formula and put them higher, and DFT didn't calculate them, so one may still be lower."]}, "run_times": {"this_property": ["Our DFT code, r²SCAN single point, 2 runs (12 atoms): 10 s (24 k-points) and 18 s (112 k-points) on 4 vCPUs (AMD EPYC).", "Our DFT code, r²SCAN single point with band energies (12 atoms, 24 k-points, bands at 58 k-points): 9 s on 16 vCPUs (AMD EPYC).", "Our DFT code, r²SCAN single point with band energies, 2 runs (12 atoms, 24 k-points): 8 s (bands at 7 k-points) and 17 s (bands at 27 k-points) on 4 vCPUs (AMD EPYC).", "Our DFT code, HSE06 single point with band energies (12 atoms, 24 k-points, bands at 2 k-points): 72 s on 16 vCPUs (AMD EPYC).", "Our DFT code, r²SCAN single point with band energies (12 atoms, 64 k-points, bands at 4 k-points): 17 s on 4 vCPUs (Intel Xeon).", "Our DFT code, r²SCAN DFPT Γ-point phonons, permittivity and Born charges with their ground state (12 atoms, 48 k-points, 210-point k-mesh for the density and further k-points of its own for the field's response): 1.7 min on 16 vCPUs (AMD EPYC).", "pydefect, finite-size charge corrections, 17 runs: 2 to 5 s each on 4 vCPUs (AMD EPYC), summing to 47 s.", "Its runs, timed or not, include those on the perfect crystal, and the semilocal search for the defect's structures."]}}